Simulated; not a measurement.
{"formula": "Hf4Ir2Cu3", "space_group": "P-3m1", "property": "relaxed structure and formation energy", "method": {"name": "r²SCAN", "program": "dft", "known_error": "On alloys and other crystals with few anions or none in our tests, it missed measured formation enthalpies by 0.05 eV per atom and volumes by 1.5% on average. Its competing phases and elements may have used any of our builds. Put on one zero, their energies agreed within 0.13 meV per atom in nine of ten, but about one magnetic run in fifty ended in another state."}, "notes": ["A learned potential took the relaxation's first steps, and DFT finished it. No distortion of lower symmetry was looked for, except any that an order of spins or orbitals brings, so the crystal may be unstable against one.", "The values with spin–orbit coupling rest on a further run, with no atom moved. All the others leave it out.", "The hull is built from a list of measured and predicted phases of these elements, in the same method. Most of those were relaxed by a learned potential and then loosely by DFT, which in a few left the potential's cell as it was.", "In our tests the cohesive energies of 22 transition metals missed by 0.4 eV per atom on average, and a compound carries its elements' errors in proportion.", "The states at the Fermi level are averaged over about 0.1 eV.", "A label such as Hf1 counts that element's sites, in the structure's order.", "The formation energy is relative to hcp Hf, fcc Ir and fcc Cu.", "Our list of phases has no other structure of this formula, so none was compared."], "values": {"formation_energy_eV_per_atom": -0.492, "energy_above_hull_meV_per_atom": 105, "cohesive_energy_eV_per_atom": 6.2, "band_gap_eV": 0.0, "states_at_fermi_level_per_eV_per_atom": 0.53, "unenhanced_sommerfeld_coefficient_mJ_per_K2_per_mol_of_atoms": 1.24, "density_g_per_cm3": 14.01, "volume_Å3_per_atom": 16.97, "magnetic_order": "none", "formation_energy_with_spin_orbit_eV_per_atom": -0.497, "band_gap_with_spin_orbit_eV": 0.0, "states_at_fermi_level_with_spin_orbit_per_eV_per_atom": 0.55, "dimensions_of_bonding": 3, "is_polar": false, "nearest_neighbours_Å": {"Cu–Cu": 2.55, "Hf–Ir": 2.64, "Hf–Cu": 2.75}, "neighbours": {"Hf1": "3 Ir at 2.87 Å, 7 Cu (3 at 2.91, 3 at 2.98 and 1 at 3.05 Å) and 4 Hf (1 at 2.96 and 3 at 3.26 Å)", "Hf2": "4 Ir (3 at 2.64 and 1 at 2.75 Å), 3 Cu at 2.75 Å and 6 Hf (3 at 3.26 and 3 at 3.27 Å)", "Ir": "7 Hf (3 at 2.64, 1 at 2.75 and 3 at 2.87 Å) and 4 Cu (1 at 2.74 and 3 at 3.08 Å)", "Cu1": "8 Hf (6 at 2.75 and 2 at 3.05 Å) and 6 Ir at 3.08 Å", "Cu2": "3 Cu at 2.55 Å, 1 Ir at 2.74 Å and 6 Hf (3 at 2.91 and 3 at 2.98 Å)"}, "lowest_mixture_of_other_formulas": [{"formula": "Hf2IrCu", "space_group": "P2_1/m", "share_of_atoms": 0.711, "formation_energy_eV_per_atom": -0.662, "structure_is_by_analogy": true}, {"formula": "Hf2Cu7", "space_group": "C2/m", "share_of_atoms": 0.2, "formation_energy_eV_per_atom": -0.168, "structure_is_by_analogy": true}, {"formula": "HfIr", "space_group": "Cmcm", "share_of_atoms": 0.089, "formation_energy_eV_per_atom": -1.053, "structure_is_by_analogy": true}], "energy_above_that_mixture_meV_per_atom": 105}, "structure": {"cell": {"a": 4.412, "c": 9.062}, "sites": [["Hf", "2c", 0, 0, 0.3368], ["Hf", "2d", "1/3", "2/3", 0.113], ["Ir", "2d", "1/3", "2/3", 0.8098], ["Cu", "1a", 0, 0, 0], ["Cu", "2d", "1/3", "2/3", 0.5075]], "relaxed_in": "r²SCAN", "before_relaxation": {"source": "a calculated one from the Alexandria database", "space_group": "P-3m1", "cell": {"a": 4.453, "c": 9.047}, "sites": [["Hf", "2c", 0, 0, 0.3354], ["Hf", "2d", "1/3", "2/3", 0.1133], ["Ir", "2d", "1/3", "2/3", 0.8088], ["Cu", "1a", 0, 0, 0], ["Cu", "2d", "1/3", "2/3", 0.5055]]}}, "notes_on_the_results": {"notes": ["No lower state came from starting with parallel or opposed spins. The first, coarse run had moments, which died in the relaxation."]}, "run_times": {"relaxation_and_ground_state": ["The learned potential PET-MAD, first guess at the structure, which DFT may not use (9 atoms): 10 s on 4 vCPUs (AMD EPYC).", "r²SCAN single point, 8 runs (9 atoms): from 8 s (256 k-points, light settings) to 21 s (726 k-points) on 4 vCPUs (AMD EPYC), summing to 1.8 min.", "r²SCAN single point, 4 runs (18 atoms, 128 k-points, spin-polarised, light settings): 22 to 45 s each on 16 vCPUs (Intel Xeon), summing to 2.0 min.", "r²SCAN relaxation, 2 runs (9 atoms, 375 k-points, spin-polarised): 14 s (6 steps) and 29 s (5 steps) on 16 vCPUs.", "r²SCAN single point with band energies (9 atoms, 375 k-points, bands at 208 k-points): 15 s on 16 vCPUs (Intel Xeon).", "r²SCAN single point with density of states (9 atoms, 196 k-points, 1,568-point k-mesh for the density of states): 7 s on 16 vCPUs (AMD EPYC).", "r²SCAN+SOC single point with density of states (9 atoms, 196 k-points, 1,568-point k-mesh for the density of states): 42 s on 16 vCPUs (Intel Xeon).", "Together these used 69 vCPU-minutes."]}}